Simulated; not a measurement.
{"formula": "Li4HfRuO6", "space_group": "C2", "property": "Mössbauer parameters", "of": {"nucleus": "99Ru"}, "method": {"name": "r²SCAN", "program": "dft", "known_error": "In our tests its isomer shifts missed 11 measured ones by 0.06 mm/s on average, of a range of 1.9."}, "notes": ["The parameters are for atoms at rest. Velocities are for the γ ray of 89.4 keV. The coupling is eQVzz, for the excited level's tabulated quadrupole moment Q of +231 mb (Stone, IAEA, INDC(NDS)-0833, 2021).", "The hyperfine field rests on the calculated magnetic order, leaves out its orbital and dipolar parts, which can be as large, and isn't given as a value. In our tests on two oxides, with parallel spins, it was 0.9 and 2.9 times the measured one.", "The isomer shift is against Ru metal, from the density at the nucleus by a straight line that is fitted to the measured shifts of 11 sites. Four of those are complex ions, which we calculated in salts of our own choice. We haven't compared this nucleus's calculated couplings with measured ones.", "Spin–orbit coupling is left out, which can move the gradients at and beside Hf. In our tests it moved some heavy elements' by next to nothing, and Bi's in Bi₂Se₃ by over half.", "The gradients are those of the magnetic state, whose order, uneven filling of the orbitals or slight distortion can give a site a gradient or an asymmetry that the structure's symmetry forbids.", "The gradient at Ru depends on how its open d shell is filled, which spin–orbit coupling, left out here, can change. In our tests on four salts of Fe with nearly degenerate d orbitals, the splittings were mostly 1.6 to 3 times too large.", "The remaining notes are on the crystal's structure and ground state.", "The magnetic orders were compared without spin–orbit coupling, which is strong on Ru, and can change which is lowest.", "r²SCAN can choose the wrong magnetic order, or give one to a crystal that really has none."], "caution": "The crystal's structure or ground state is in some doubt; see the notes after the results.", "values": {"sites": {"Ru": {"isomer_shift_mm_per_s": -0.3, "quadrupole_coupling_mm_per_s": 1.61, "Vzz_1e21_V_per_m2": 20.8, "asymmetry": 0.16, "Vzz_axis": "at 43° to its shortest bond (to O)", "contact_hyperfine_field_T": null}}}, "structure": {"cell": {"a": 5.194, "b": 8.987, "c": 5.173, "beta": 109.26}, "sites": [["Li", "2a", 0, 0, 0], ["Li", "2a", 0, 0.3141, 0], ["Li", "2a", 0, 0.6855, 0], ["Li", "2b", 0, 0.1657, 0.5], ["Hf", "2b", 0, 0.4972, 0.5], ["Ru", "2b", 0, 0.8338, 0.5], ["O", "4c", 0.2306, 0.6693, 0.7358], ["O", "4c", 0.2465, 0.8351, 0.2634], ["O", "4c", 0.2439, 0.9859, 0.7376]], "relaxed_in": "r²SCAN", "starting_structure": "a calculated one from the Open Quantum Materials Database"}, "ground_state": {"method": "r²SCAN", "program": "dft", "energy_above_hull_meV_per_atom": 34, "magnetic_order": "antiferromagnetic"}, "notes_on_the_results": {"notes": ["At Ru the calculation gives a contact hyperfine field of size 35.6 T.", "By Löwdin's projections, Ru's d orbitals hold 6.26 electrons, and dxy + dx²−y² − (dxz + dyz)/2 − dz² is +0.60, with z along the axis of Vzz. These counts move charge from anions to cations, so they compare only between sites with like neighbours, and to about 0.03 electron. A positive imbalance makes Vzz more positive, but uneven p orbitals, which aren't counted, often outweigh it.", "The remaining notes are on the crystal's structure and ground state.", "Without a U, the gap in r²SCAN of a compound with moments on an open d shell can be several times too narrow."]}, "run_times": {"this_property": ["r²SCAN single point with electric field gradients (24 atoms, 384 k-points, spin-polarised): 2.0 min on 16 vCPUs (Intel Xeon).", "r²SCAN single point (24 atoms, 384 k-points, spin-polarised): 2.8 min on 16 vCPUs (Intel Xeon).", "Together these used 77 vCPU-minutes."]}}